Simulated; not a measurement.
{"material": "amorphous Co₇₄P₁₈Zr₈", "nominal_atomic_percent": {"Co": 74.0, "P": 18.0, "Zr": 8.0}, "how_its_cells_were_made": "The learned potential PET-OMat-S 1.0 cooled 4 melts of about 100 atoms (starting temperature 1800 to 2200 K) at 20 to 24 K/ps, with its pressure corrected to DFT's, to 45% of their starting temperature, and then to 300 K in a few ps. VASP, in r²SCAN at one k-point, with collinear spin from a ferromagnetic start, then relaxed each glass's atoms and volume at 0 K. So fast a quench leaves more disorder than a real glass has, and the composition may really crystallise or unmix.", "cell": "Number 1 of 4. One cell's values scatter about the glass's.", "atoms_in_the_cell": {"Co": 74, "P": 18, "Zr": 8}, "structure": {"method": "A learned potential's quench, relaxed in r²SCAN by VASP.", "cubic_cell_side_angstrom": 10.576, "positions_angstrom": {"Co": [[3.01, 9.8, 4.59], [6.93, 6.37, 5.18], [4.39, 0.35, 1.06], [5.29, 10.03, 3.12], [10.11, 4.15, 7.52], [6.72, 9.9, 1.01], [7.69, 10.04, 3.36], [9.17, 6.25, 6.58], [9.24, 6.17, 2.26], [8.83, 1.73, 7.56], [5.03, 2.31, 6.02], [4.65, 8.57, 1.13], [1.24, 4.07, 6.0], [8.46, 3.61, 2.57], [7.9, 4.36, 6.47], [6.53, 1.53, 2.42], [4.35, 1.38, 8.25], [0.41, 5.49, 9.55], [7.36, 7.36, 0.77], [5.33, 7.2, 9.92], [9.42, 3.96, 0.51], [2.55, 5.88, 3.73], [10.56, 0.14, 5.97], [6.77, 6.13, 7.81], [5.4, 4.72, 6.24], [5.08, 6.4, 1.66], [0.21, 7.61, 0.54], [0.86, 8.4, 8.9], [4.28, 7.81, 3.57], [9.27, 9.83, 8.18], [3.56, 3.55, 7.35], [7.25, 2.62, 0.52], [6.62, 7.99, 2.91], [4.82, 2.76, 0.46], [8.4, 10.09, 5.68], [1.22, 0.78, 3.71], [6.66, 1.02, 4.65], [0.13, 10.16, 10.35], [0.81, 0.37, 8.25], [2.39, 9.15, 0.04], [2.85, 1.06, 9.95], [3.23, 7.76, 8.24], [2.92, 5.77, 6.34], [7.69, 8.14, 6.89], [6.97, 4.99, 0.52], [0.44, 2.73, 2.14], [6.59, 3.6, 4.36], [6.24, 8.95, 5.13], [4.71, 9.65, 9.49], [4.89, 5.57, 4.05], [8.68, 7.84, 4.53], [9.25, 7.39, 8.82], [9.02, 8.62, 2.13], [1.68, 9.05, 6.69], [0.85, 6.7, 5.21], [3.5, 3.85, 4.89], [2.6, 6.69, 10.16], [4.4, 5.63, 8.27], [0.72, 8.94, 4.47], [7.96, 0.63, 9.7], [10.04, 8.39, 6.55], [0.71, 9.37, 2.07], [2.93, 9.74, 2.41], [2.5, 7.46, 1.86], [0.83, 6.58, 7.48], [4.92, 7.11, 6.14], [1.63, 0.81, 1.3], [3.75, 4.53, 1.95], [0.07, 4.76, 3.85], [2.92, 4.16, 9.89], [6.97, 5.66, 2.86], [4.18, 9.49, 6.82], [7.15, 8.73, 9.27], [8.47, 4.98, 8.92]], "P": [[9.15, 6.08, 0.11], [2.78, 10.07, 8.4], [5.98, 3.71, 2.23], [0.48, 7.13, 3.0], [2.92, 7.78, 5.42], [7.22, 2.35, 6.21], [1.89, 4.78, 8.1], [8.56, 5.01, 4.38], [5.54, 8.15, 7.92], [8.65, 2.76, 9.47], [8.74, 9.3, 0.01], [0.29, 2.15, 7.0], [4.84, 5.07, 10.36], [1.54, 3.02, 4.07], [5.84, 1.01, 10.03], [4.77, 0.26, 5.25], [2.6, 2.77, 0.97], [9.81, 10.38, 3.8]], "Zr": [[9.16, 1.06, 1.54], [3.92, 1.9, 3.21], [1.15, 5.06, 1.43], [0.66, 2.64, 9.67], [6.2, 3.35, 8.57], [2.52, 1.29, 6.17], [6.53, 0.11, 7.45], [9.46, 2.38, 4.71]]}}, "density": {"method": "The volume that VASP's r²SCAN gave after the learned potential's quench.", "known_error": "Against 31 measured amorphous metals it was 3% high on average, and its root-mean-square error in a change was 9%.", "g_per_cm3": 7.93}}